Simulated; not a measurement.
{"material": "ZrB₁₂ on AlGaN₂(10-10)", "family": "contacts to nitride semiconductors", "design": {"semiconductor": "AlGaN2", "face": "(10-10)", "contact": "ZrB12"}, "name": "ZrB₁₂ on AlGaN₂(10-10)", "semiconductor": "AlGaN2", "semiconductor_face": "(10-10)", "contact": "ZrB12", "contact_structure": "relaxed from COD 8100741", "contact_space_group": "Fm-3m", "spin": "none, so any magnetic order is left out", "terminating_element": null, "segregated_element": null, "method": "Periodic cells of alternating semiconductor and contact, each with two interfaces and its own orientation of the contact, which takes the strain. The learned potential PET-MAD chose each cell's endings and arrangement. Our DFT code then relaxed all but the semiconductor's middle in r²SCAN (PAW, 480 eV). A barrier joins r²SCAN's Fermi level to the bulk's HSE06 band edges through the electrostatic potential in that middle, with spin–orbit coupling in the valence edge. It is the named face's, and the interface energy is the mean of that face's and the opposite one's. The interface energy is against the bulk semiconductor and the strained contact, whose strain energy is the learned potential's, at the chemical potentials given, which are in the middle of any range that is left free, and against the pure element for any added atoms. That with no reservoir has each cell at the potentials that favour it least, of those that the two crystals allow with the difference between the two mixed elements held as given. A relaxation has settled once its forces are under 0.12 eV/Å and the next step promises under 0.03 eV, or once they are under 0.35 eV/Å and two steps have gained under 0.03 eV.", "check_against_measurements": {"summary": "This method failed its comparison with measurements on such contacts. Against published electron barriers of 13 contacts on GaN and AlN, it was 1.16 eV off (root mean square), though studies of n-type and p-type layers differ by more than that among themselves. Within one study, the difference between two contacts was 1.00 eV off, which is worse than the 0.42 eV of predicting none. AlGaN₂, BN, most compounds and interface energies are unchecked. That comparison came before the search was made to favour stoichiometric faces, and a rerun of most of its cases was still worse than predicting none. The calculated gaps of GaN and AlN are 3.15 and 5.61 eV, against a measured 3.43 (Liu et al., MRS Proceedings) and 6.02 (Physical Review B 82, 075208, 2010). So these values are this method's, and aren't known to be a real contact's.", "properties": {}}, "notes": ["with one cell, the barrier is that of the arrangement found, and another search could give a different one", "this face is nonpolar, but the ordered crystal's two sides differ, so the barrier is one side's, and is rough, as the potential's slope in the semiconductor's middle is followed in a straight line to the face", "every interface is clean and at 0 K; the search lets the outer 3 to 4 Å of each crystal mix, which for a reactive metal can take up most or all of the contact, as that may be only 11 Å thick", "the search is short and can miss the lowest arrangement, and the barriers have no image lowering or band bending", "the k-mesh is shifted to leave out the zone's centre, so states at a band's very edge aren't sampled; a negative barrier means that the Fermi level lies in the band, and its size is rough", "VASP supplied the band edges' small steps from the k-mesh to the true extrema, and the spin–orbit shift", "the two mixed elements' chemical potentials differ as the energies of formation of AlN and GaN do, or as nearly as the contact allows", "in choosing the cells, any more or less N than a stoichiometric face has was priced at whichever end of the semiconductor's range of chemical potentials favours it least", "AlGaN₂ is an ordered crystal, which stands for the alloy with equal parts"], "electron_barrier_eV": 1.91, "hole_barrier_eV": 2.27, "hse06_band_gap_eV": 4.18, "interface_energy_J_per_m2": 1.82, "interface_energy_with_no_reservoir_J_per_m2": 2.15, "values_are": "means over the cells", "cells_without_a_result": 0, "barrier_standard_error_eV": 0.27, "barrier_standard_error_is": "from the 0.27 eV by which such a contact's cells usually scatter", "chemical_potentials_against_the_elements_eV": {"Al": -2.6, "Ga": -0.65, "N": -0.65, "Zr": -1.48, "B": -0.12}, "cells": [{"contact_face": "(111)", "contact_strains_percent": [4.2, -2.5], "area_angstrom2": 48.1, "formula": "Al27B80Ga30N57Zr8", "electron_barrier_eV": 1.91, "hole_barrier_eV": 2.27, "interface_energy_J_per_m2": 1.82, "rough_electron_barrier_at_the_opposite_face_eV": 1.49, "k_mesh": [6, 4, 1], "largest_force_eV_per_angstrom": 0.084, "relaxation_settled": true, "thickest_mixed_layer_angstrom": 0.0, "contact_atoms": 88, "contact_atoms_over_3.6_angstrom_from_the_semiconductors": 64, "structure_from_the_learned_potential": {"lattice_angstrom": [[0.0, 5.098, 0.0], [-9.436, 0.0, 0.0], [-3.686, 2.328, 41.071]], "species": ["B", "B", "B", "B", "B", "B", "B", "B", "B", "B", "B", "B", "B", "B", "B", "B", "B", "B", "Zr", "Zr", "B", "B", "B", "B", "B", "Ga", "N", "N", "Ga", "N", "Ga", "N", "Al", "Al", "Al", "N", "N", "N", "N", "Ga", "N", "Ga", "Ga", "N", "Al", "Al", "Al", "N", "N", "N", "N", "N", "Ga", "Ga", "Ga", "Al", "N", "Al", "N", "Al", "N", "Ga", "N", "Ga", "N", "Ga", "N", "Al", "N", "Al", "N", "Al", "N", "Ga", "N", "Ga", "N", "Ga", "N", "Al", "N", "Al", "N", "Al", "N", "Ga", "N", "Ga", "N", "Ga", "N", "Al", "N", "Al", "N", "Al", "N", "Ga", "N", "Ga", "N", "Ga", "N", "Al", "N", "Al", "N", "Al", "N", "Ga", "N", "Ga", "N", "Ga", "N", "Al", "Al", "Al", "N", "N", "N", "N", "N", "Ga", "Ga", "N", "Ga", "Al", "N", "Al", "N", "Al", "N", "N", "Ga", "N", "N", "Ga", "Ga", "B", "B", "B", "Zr", "B", "Zr", "B", "B", "B", "B", "B", "B", "B", "B", "B", "B", "B", "B", "B", "B", "B", "B", "B", "B", "B", "B", "B", "B", "B", "Zr", "Zr", "B", "B", "B", "B", "B", "B", "B", "B", "B", "B", "B", "B", "B", "B", "B", "B", "B", "B", "B", "B", "B", "B", "B", "B", "Zr", "Zr", "B", "B", "B", "B", "B", "B"], "cartesian_positions_angstrom": [[-6.981, 0.664, -17.272], [-8.436, 3.256, -17.294], [-5.32, 3.132, -17.286], [-8.489, 1.48, -17.257], [-6.902, 4.045, -17.361], [-5.34, 1.44, -17.247], [-3.743, 3.993, -17.037], [-0.603, 4.065, -17.104], [-0.613, 0.628, -17.099], [-2.208, 3.226, -16.998], [-3.704, 0.648, -16.999], [-2.192, 1.464, -16.962], [-6.402, 4.925, -15.835], [-9.314, 3.223, -15.74], [-4.919, 3.852, -15.716], [-9.378, 1.455, -15.689], [-1.486, 2.403, -15.554], [-4.858, 0.716, -15.643], [-7.031, 2.324, -15.521], [-1.532, 5.005, -14.762], [-4.822, 2.472, -14.587], [-8.584, 3.96, -14.389], [-7.135, 5.065, -14.295], [-8.767, 0.605, -14.24], [-4.646, 0.542, -13.791], [-3.026, 2.447, -13.449], [-3.299, 0.441, -13.238], [-5.97, 0.076, -13.212], [-6.096, 3.148, -13.103], [-0.206, 0.874, -13.042], [-0.016, 2.763, -12.998], [-3.115, 3.135, -11.523], [-3.14, 5.04, -11.419], [-0.036, 0.083, -11.312], [-6.266, 5.112, -11.282], [-6.3, 3.207, -11.252], [-0.018, 3.299, -11.195], [-7.854, 0.607, -10.46], [-4.683, 0.553, -10.456], [-4.661, 2.505, -10.468], [-1.624, 0.582, -10.443], [-1.62, 2.537, -10.428], [-7.874, 2.553, -10.382], [-4.696, 3.195, -8.663], [-1.59, 5.1, -8.62], [-4.703, 5.092, -8.621], [-7.863, 5.108, -8.612], [-1.597, 3.207, -8.625], [-7.859, 3.218, -8.596], [-0.007, 0.584, -7.732], [-6.282, 0.579, -7.731], [-3.15, 0.576, -7.71], [-6.274, 2.545, -7.718], [-0.013, 2.551, -7.711], [-3.149, 2.537, -7.7], [-6.288, 0.009, -5.898], [-6.286, 3.211, -5.911], [-3.146, 0.007, -5.89], [-3.148, 3.212, -5.901], [-9.437, 0.011, -5.898], [-9.439, 3.214, -5.906], [-7.864, 2.55, -4.994], [-7.864, 0.584, -4.994], [-4.718, 2.55, -4.994], [-4.718, 0.584, -4.994], [-1.573, 2.55, -4.994], [-1.573, 0.584, -4.994], [-4.718, 0.012, -3.178], [-4.718, 3.217, -3.178], [-1.573, 0.012, -3.178], [-1.573, 3.217, -3.178], [-7.864, 0.012, -3.178], [-7.864, 3.217, -3.178], [-6.291, 2.55, -2.27], [-6.291, 0.584, -2.27], [-3.145, 2.55, -2.27], [-3.145, 0.584, -2.27], [-9.436, 2.55, -2.27], [-9.436, 0.584, -2.27], [-3.145, 0.012, -0.454], [-3.145, 3.217, -0.454], [-9.436, 0.012, -0.454], [-9.436, 3.217, -0.454], [-6.291, 0.012, -0.454], [-6.291, 3.217, -0.454], [-4.718, 2.55, 0.454], [-4.718, 0.584, 0.454], [-1.573, 2.55, 0.454], [-1.573, 0.584, 0.454], [-7.864, 2.55, 0.454], [-7.864, 0.584, 0.454], [-1.573, 0.012, 2.27], [-1.573, 3.217, 2.27], [-7.864, 0.012, 2.27], [-7.864, 3.217, 2.27], [-4.718, 0.012, 2.27], [-4.718, 3.217, 2.27], [-3.145, 2.55, 3.178], [-3.145, 0.584, 3.178], [-9.436, 2.55, 3.178], [-9.436, 0.584, 3.178], [-6.291, 2.55, 3.178], [-6.291, 0.584, 3.178], [-9.436, 0.012, 4.994], [-9.436, 3.217, 4.994], [-6.291, 0.012, 4.994], [-6.291, 3.217, 4.994], [-3.145, 0.012, 4.994], [-3.145, 3.217, 4.994], [-1.567, 2.553, 5.903], [-1.568, 0.586, 5.908], [-7.872, 2.553, 5.898], [-7.868, 0.588, 5.904], [-4.717, 2.555, 5.896], [-4.717, 0.592, 5.892], [-4.709, 5.118, 7.69], [-7.875, 5.11, 7.709], [-1.556, 5.105, 7.715], [-7.903, 3.218, 7.724], [-1.553, 3.211, 7.733], [-4.717, 3.223, 7.726], [-6.288, 0.61, 8.575], [-3.136, 0.59, 8.595], [-6.319, 2.566, 8.587], [-3.129, 2.55, 8.615], [-9.428, 0.572, 8.671], [-0.01, 2.541, 8.687], [-6.274, 5.155, 10.353], [-6.388, 3.277, 10.383], [-3.106, 5.119, 10.383], [-3.089, 3.228, 10.434], [-0.017, 5.083, 10.474], [-0.051, 3.182, 10.568], [-4.709, 0.759, 11.214], [-4.745, 2.732, 11.238], [-7.798, 0.599, 11.324], [-1.582, 0.517, 11.347], [-7.901, 2.654, 11.49], [-1.62, 2.467, 11.544], [-4.465, 0.371, 12.652], [-7.614, 0.211, 12.75], [-4.667, 3.872, 13.017], [-1.809, 4.862, 13.454], [-7.926, 3.727, 13.69], [-6.046, 2.167, 13.726], [-6.13, 4.746, 13.674], [-2.16, 2.325, 13.806], [-3.648, 1.306, 13.931], [-8.678, 0.259, 13.977], [-3.752, 3.05, 14.117], [-9.318, 3.91, 15.093], [-1.444, 3.108, 15.237], [-7.768, 2.905, 15.3], [-1.531, 1.37, 15.318], [-7.806, 1.205, 15.369], [-6.128, 0.495, 15.291], [-6.198, 3.889, 15.601], [-3.086, 0.489, 15.426], [-0.052, 0.508, 15.353], [-4.62, 1.362, 15.473], [-3.073, 3.921, 15.468], [-4.667, 3.102, 15.625], [-7.424, 3.642, 16.867], [-2.479, 1.326, 16.852], [-8.807, 4.723, 16.743], [-4.021, 2.198, 16.941], [-7.023, 0.228, 16.759], [-2.412, 3.056, 16.81], [-4.238, 4.778, 17.624], [-9.531, 2.162, 17.247], [-6.857, 2.816, 18.287], [-1.885, 0.489, 18.188], [-6.455, 1.129, 18.153], [-1.865, 3.849, 18.175], [-5.044, 2.235, 18.286], [-0.318, 4.68, 18.159], [-7.605, 3.165, 19.833], [-2.901, 0.525, 19.645], [-5.979, 3.85, 19.625], [-1.315, 1.343, 19.632], [-6.024, 0.432, 19.701], [-1.268, 3.01, 19.568], [-7.618, 1.468, 19.426], [-2.877, 3.863, 19.639], [-4.429, 1.31, 19.702], [-9.125, 4.029, 19.815], [-4.4, 3.061, 19.699], [-9.14, 0.632, 19.42], [-5.463, 1.252, 21.15], [-0.847, 3.731, 21.083], [-7.009, 2.11, 21.128], [-2.293, 4.772, 21.054], [-5.438, 3.002, 21.139], [-0.506, 0.326, 20.947], [-3.03, 2.204, 21.773], [-7.264, 4.646, 22.059], [-4.911, 0.46, 22.538], [-0.213, 2.876, 22.396], [-4.894, 3.813, 22.533], [0.001, 1.15, 22.33], [-3.327, 4.723, 22.412], [-7.97, 2.147, 22.55]]}, "structure_relaxed_in_r2scan": {"lattice_angstrom": [[0.0, 5.098, 0.0], [-9.436, 0.0, 0.0], [-3.703, 2.31, 41.088]], "species": ["B", "B", "B", "B", "B", "B", "B", "B", "B", "B", "B", "B", "B", "B", "B", "B", "B", "B", "Zr", "Zr", "B", "B", "B", "B", "B", "Ga", "N", "N", "Ga", "N", "Ga", "N", "Al", "Al", "Al", "N", "N", "N", "N", "Ga", "N", "Ga", "Ga", "N", "Al", "Al", "Al", "N", "N", "N", "N", "N", "Ga", "Ga", "Ga", "Al", "N", "Al", "N", "Al", "N", "Ga", "N", "Ga", "N", "Ga", "N", "Al", "N", "Al", "N", "Al", "N", "Ga", "N", "Ga", "N", "Ga", "N", "Al", "N", "Al", "N", "Al", "N", "Ga", "N", "Ga", "N", "Ga", "N", "Al", "N", "Al", "N", "Al", "N", "Ga", "N", "Ga", "N", "Ga", "N", "Al", "N", "Al", "N", "Al", "N", "Ga", "N", "Ga", "N", "Ga", "N", "Al", "Al", "Al", "N", "N", "N", "N", "N", "Ga", "Ga", "N", "Ga", "Al", "N", "Al", "N", "Al", "N", "N", "Ga", "N", "N", "Ga", "Ga", "B", "B", "B", "Zr", "B", "Zr", "B", "B", "B", "B", "B", "B", "B", "B", "B", "B", "B", "B", "B", "B", "B", "B", "B", "B", "B", "B", "B", "B", "B", "Zr", "Zr", "B", "B", "B", "B", "B", "B", "B", "B", "B", "B", "B", "B", "B", "B", "B", "B", "B", "B", "B", "B", "B", "B", "B", "B", "Zr", "Zr", "B", "B", "B", "B", "B", "B"], "cartesian_positions_angstrom": [[-7.047, 0.696, -17.269], [-8.47, 3.287, -17.3], [-5.371, 3.153, -17.271], [-8.547, 1.517, -17.25], [-6.938, 4.073, -17.351], [-5.402, 1.464, -17.211], [-3.778, 4.034, -17.031], [-0.637, 4.094, -17.136], [-0.673, 0.649, -17.097], [-2.257, 3.257, -17.027], [-3.747, 0.671, -16.972], [-2.24, 1.49, -16.971], [-6.461, 4.972, -15.834], [-9.36, 3.248, -15.764], [-4.962, 3.922, -15.692], [-9.446, 1.487, -15.687], [-1.537, 2.448, -15.583], [-4.901, 0.737, -15.616], [-7.108, 2.35, -15.492], [-1.594, 5.024, -14.828], [-4.839, 2.523, -14.615], [-8.676, 4.0, -14.419], [-7.176, 5.113, -14.298], [-8.816, 0.637, -14.228], [-4.676, 0.508, -13.821], [-3.061, 2.456, -13.457], [-3.329, 0.45, -13.245], [-6.004, 0.079, -13.216], [-6.097, 3.121, -13.093], [-0.243, 0.888, -13.017], [-0.04, 2.773, -13.004], [-3.109, 3.146, -11.51], [-3.14, 5.055, -11.429], [-0.037, 0.093, -11.32], [-6.263, 5.117, -11.294], [-6.284, 3.214, -11.231], [-0.009, 3.311, -11.19], [-7.852, 0.614, -10.45], [-4.682, 0.563, -10.448], [-4.648, 2.513, -10.468], [-1.626, 0.591, -10.431], [-1.608, 2.544, -10.435], [-7.869, 2.56, -10.388], [-4.69, 3.198, -8.65], [-1.588, 5.104, -8.624], [-4.7, 5.095, -8.627], [-7.86, 5.109, -8.621], [-1.593, 3.211, -8.618], [-7.855, 3.219, -8.587], [-0.004, 0.586, -7.727], [-6.279, 0.581, -7.727], [-3.148, 0.58, -7.704], [-6.271, 2.545, -7.722], [-0.009, 2.552, -7.715], [-3.144, 2.538, -7.7], [-6.288, 0.009, -5.903], [-6.285, 3.211, -5.907], [-3.146, 0.007, -5.893], [-3.147, 3.212, -5.895], [-9.437, 0.011, -5.903], [-9.439, 3.213, -5.902], [-7.864, 2.55, -4.994], [-7.864, 0.584, -4.994], [-4.718, 2.55, -4.994], [-4.718, 0.584, -4.994], [-1.573, 2.55, -4.994], [-1.573, 0.584, -4.994], [-4.718, 0.012, -3.178], [-4.718, 3.217, -3.178], [-1.573, 0.012, -3.178], [-1.573, 3.217, -3.178], [-7.864, 0.012, -3.178], [-7.864, 3.217, -3.178], [-6.291, 2.55, -2.27], [-6.291, 0.584, -2.27], [-3.145, 2.55, -2.27], [-3.145, 0.584, -2.27], [-9.436, 2.55, -2.27], [-9.436, 0.584, -2.27], [-3.145, 0.012, -0.454], [-3.145, 3.217, -0.454], [-9.436, 0.012, -0.454], [-9.436, 3.217, -0.454], [-6.291, 0.012, -0.454], [-6.291, 3.217, -0.454], [-4.718, 2.55, 0.454], [-4.718, 0.584, 0.454], [-1.573, 2.55, 0.454], [-1.573, 0.584, 0.454], [-7.864, 2.55, 0.454], [-7.864, 0.584, 0.454], [-1.573, 0.012, 2.27], [-1.573, 3.217, 2.27], [-7.864, 0.012, 2.27], [-7.864, 3.217, 2.27], [-4.718, 0.012, 2.27], [-4.718, 3.217, 2.27], [-3.145, 2.55, 3.178], [-3.145, 0.584, 3.178], [-9.436, 2.55, 3.178], [-9.436, 0.584, 3.178], [-6.291, 2.55, 3.178], [-6.291, 0.584, 3.178], [-9.436, 0.012, 4.994], [-9.436, 3.217, 4.994], [-6.291, 0.012, 4.994], [-6.291, 3.217, 4.994], [-3.145, 0.012, 4.994], [-3.145, 3.217, 4.994], [-1.566, 2.55, 5.909], [-1.566, 0.586, 5.903], [-7.873, 2.55, 5.903], [-7.866, 0.587, 5.899], [-4.717, 2.553, 5.902], [-4.716, 0.592, 5.886], [-4.706, 5.116, 7.694], [-7.868, 5.107, 7.715], [-1.548, 5.103, 7.719], [-7.903, 3.214, 7.715], [-1.546, 3.208, 7.727], [-4.712, 3.221, 7.72], [-6.281, 0.609, 8.575], [-3.13, 0.59, 8.585], [-6.318, 2.564, 8.59], [-3.124, 2.548, 8.621], [-9.419, 0.572, 8.666], [-0.005, 2.54, 8.7], [-6.259, 5.147, 10.368], [-6.391, 3.269, 10.366], [-3.093, 5.115, 10.387], [-3.086, 3.228, 10.422], [-0.001, 5.084, 10.491], [-0.049, 3.179, 10.567], [-4.684, 0.749, 11.215], [-4.744, 2.729, 11.242], [-7.787, 0.592, 11.331], [-1.571, 0.523, 11.334], [-7.903, 2.654, 11.501], [-1.628, 2.457, 11.558], [-4.448, 0.367, 12.656], [-7.594, 0.186, 12.765], [-4.699, 3.87, 12.996], [-1.724, 4.91, 13.464], [-7.9, 3.738, 13.683], [-6.045, 2.172, 13.724], [-6.126, 4.725, 13.652], [-2.156, 2.352, 13.824], [-3.634, 1.314, 13.92], [-8.699, 0.223, 13.968], [-3.751, 3.062, 14.095], [-9.317, 3.93, 15.14], [-1.43, 3.124, 15.269], [-7.754, 2.909, 15.279], [-1.522, 1.378, 15.327], [-7.794, 1.214, 15.33], [-6.124, 0.492, 15.312], [-6.203, 3.902, 15.594], [-3.062, 0.49, 15.396], [-0.025, 0.524, 15.374], [-4.609, 1.369, 15.478], [-3.064, 3.931, 15.439], [-4.658, 3.106, 15.604], [-7.429, 3.672, 16.869], [-2.496, 1.324, 16.856], [-8.835, 4.742, 16.783], [-4.041, 2.218, 16.949], [-7.054, 0.26, 16.777], [-2.418, 3.061, 16.808], [-4.349, 4.806, 17.475], [-9.457, 2.171, 17.214], [-6.899, 2.845, 18.292], [-1.952, 0.488, 18.207], [-6.516, 1.165, 18.157], [-1.879, 3.855, 18.168], [-5.075, 2.241, 18.296], [-0.35, 4.708, 18.193], [-7.647, 3.2, 19.825], [-2.923, 0.592, 19.691], [-6.018, 3.89, 19.629], [-1.332, 1.382, 19.629], [-6.065, 0.466, 19.693], [-1.28, 3.046, 19.556], [-7.656, 1.498, 19.444], [-2.904, 3.923, 19.612], [-4.461, 1.373, 19.739], [-9.16, 4.064, 19.836], [-4.44, 3.126, 19.672], [-9.17, 0.662, 19.464], [-5.543, 1.266, 21.151], [-0.882, 3.754, 21.093], [-7.06, 2.163, 21.135], [-2.338, 4.777, 21.066], [-5.458, 3.014, 21.135], [-0.562, 0.358, 20.97], [-3.044, 2.182, 21.892], [-7.367, 4.687, 22.085], [-4.983, 0.47, 22.535], [-0.294, 2.878, 22.422], [-4.956, 3.814, 22.536], [-0.049, 1.167, 22.358], [-3.392, 4.737, 22.423], [-8.024, 2.184, 22.562]]}}], "notes_on_the_results": {"notes": ["the search could add or remove atoms at the chemical potentials given, as if from a reservoir, and the interface energy includes what that gained; had the two crystals been their only source, with pure elements left over or the alloy's proportions shifted, the same cells would give 2.15 J/m², or less if those elements reacted in turn"]}, "run_times": ["structure search with the learned potential PET-MAD (202 atoms): 976 s on 16 vCPUs (AMD EPYC).", "r²SCAN relaxation in our DFT code (202 atoms): 262 s on 16 vCPUs (AMD EPYC).", "r²SCAN single point in our DFT code (202 atoms): 1,263 s on 16 vCPUs (AMD EPYC)."]}